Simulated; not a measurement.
{"formula": "Pd2ZrGa", "space_group": "Fm-3m", "property": "orbital make-up of the electronic states", "method": {"name": "r²SCAN, with Löwdin's projections of the states", "program": "our DFT code", "known_error": "In our tests on 61 crystals, our DFT code and VASP agreed within 0.05 eV on a centre and 1 point on a share nine times in ten, but another choice of orbitals often changes a share by 10 to 60% of itself, and typically moves a centre by 0.1 eV, or by 0.3 for an early metal's d and 0.7 for a metal's p."}, "notes": ["Our DFT code projects the states on free atoms' orbitals, made orthogonal by Löwdin's method, and our own script averages over energy, so counts and shares are approximate.", "A shell's centre is the mean energy of the middle 80% of its filled states, over all its element's atoms, and its marks are the means around their 10% and 90% points. Its count includes its share of the bonds, so a formally empty shell has one too.", "Energies are from the Fermi level, and states are counted down to −12 eV, or −17 for Zr 4d, Ga 4s and Ga 4p. A shell may have gaps between its marks, so its centre is a mean and needn't be a level. Weight in a distant band can pull a mark far out, and the centre too.", "Densities of states are of both spins, and are converged to about 5%, except beside narrow peaks and in dips. Those at the Fermi level are averaged over about 0.1 eV, so beside a steep edge they take in its tail.", "The rest of the states lies in shells that aren't named, such as most elements' outer s, or in no orbital, as between the atoms. Most metals' empty p shells aren't projected on, so their neighbours' counts and shares take in part of that weight."], "structure": {"cell": {"a": 6.411}, "sites": [["Pd", "8c", 0.25, 0.25, 0.25], ["Zr", "4a", 0, 0, 0], ["Ga", "4b", 0.5, 0.5, 0.5]], "relaxed_in": "r²SCAN", "starting_structure": "a calculated one from the Materials Cloud three-dimensional crystals database, as copied in the data set Massive Atomic Diversity"}, "values": {"filled_shells": {"Pd 4d": {"electrons_per_atom": 9.2, "centre_eV": -3.72, "lower_mark_eV": -5.0, "upper_mark_eV": -2.1}, "Zr 4d": {"electrons_per_atom": 2.9, "centre_eV": -2.99, "lower_mark_eV": -5.8, "upper_mark_eV": -0.4}, "Ga 4s": {"electrons_per_atom": 1.2, "centre_eV": -6.99, "lower_mark_eV": -8.4, "upper_mark_eV": -2.1}, "Ga 4p": {"electrons_per_atom": 2.5, "centre_eV": -3.13, "lower_mark_eV": -5.5, "upper_mark_eV": -0.5}}, "states_at_the_fermi_level_per_eV_per_atom": 0.65, "mean_states_per_eV_per_atom_in_ranges_from_the_fermi_level": {"−1.5 to 0 eV": 0.54, "−0.3 to 0 eV": 0.55, "0 to 0.3 eV": 0.62, "0 to 1.5 eV": 0.41}, "shares_at_the_fermi_level_percent": {"Zr 4d": 42, "Pd 4d": 30, "Ga 4p": 19, "Ga 4s": 1, "the rest": 7}, "states_at_the_fermi_level_per_eV_per_atom_of_its_element": {"Pd 4d": 0.38, "Zr 4d": 1.1, "Ga 4s": 0.034, "Ga 4p": 0.5}}, "ground_state": {"method": "r²SCAN", "program": "our DFT code", "energy_above_hull_meV_per_atom": 52, "magnetic_order": "none"}, "notes_on_the_results": {"notes": ["Within 1.5 eV of the Fermi level the density of states, per eV and atom and averaged over about 0.1 eV, is highest (1.03) at −0.95 eV. It stays above half of that from −1.13 to −0.38 eV. Within 1.5 eV of the Fermi level it is lowest (0.13) at −1.35 eV.", "The remaining notes are on the crystal's structure and ground state.", "Another structure of this formula, one from Alexandria in space group P6_3/mmc, lies 37 meV per atom below the crystal."]}, "run_times": {"this_property": ["Our DFT code, r²SCAN single point with density of states (4 atoms, 10×10×10 k-mesh, 18×18×18 k-mesh for the density of states): 19 s on 4 vCPUs (Intel Xeon)."]}}